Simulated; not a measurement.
{"fragment": "HCO", "formula": "CHO", "face": "NiAl(100)", "about": "Part of a network of reactions for the thermal atomic layer deposition of NiAl on itself. The slab was cut from the crystal at rev-vdW-DF2's lattice (a = 2.881 Å), and is 8.6 Å thick, with its lowest 57% of atoms held and Al outermost. In rev-vdW-DF2 its surface energy is 26% above that of the lowest face that was tried, (110), at chemical potentials midway between those of the film's equilibria with its two neighbouring solids. In rev-vdW-DF2's tests of this slab with Cl, CO and an adatom, a finer k-mesh than the energies' moved an energy of adsorption by up to 0.02 eV (1.4%), a wider cell (where the site was the same) by 0.007 eV (0.4%), and more held layers by 0.03 eV (1.9%), where the percentages are of those energies' mean size.", "method": "Plane-wave PAW DFT. rev-vdW-DF2 made the structures and vibrations, from starts that learned potentials proposed, and r²SCAN+rVV10, optB88-vdW and RPBE are single points on those structures. optB88-vdW is close kin to rev-vdW-DF2, so their agreement shows little, and RPBE has no dispersion, so it binds large fragments too weakly. A star marks what is adsorbed. Each fragment is alone in its cell on a clean face, where a film that grows is crowded and rough. Energies are electronic, with no zero-point energy unless they say so. The slab is Al48Ni36, with its lowest 48 atoms held, in a cell of 1.00 nm² by 25 Å, with a dipole correction. Its k-mesh is 2×2 shifted for structures and 3×3 shifted for energies, which are extrapolated from a Gaussian smearing of 0.2 eV. Each energy had a search for lower electronic states. rev-vdW-DF2's also tested for a magnet, and the other methods have spin only where it found one. Free molecules and solids were relaxed in rev-vdW-DF2 too, in cells and meshes of their own, and each method has one cutoff for them and the slab. Atoms count as bonded within 1.22 times the sum of their covalent radii plus 0.1 Å, and hollows of different stacking aren't told apart. Wavenumbers are with the slab held still, so by the reduced mass the stretch of a bond to one of its atoms is too low, by up to about half where that atom is much the lighter.", "search": "The learned potential PET-MAD relaxed 40 starts, which were made by docking it at random sites. It then tried 16 changes to the lowest. Another learned potential relaxed 96 more starts. DFT relaxed 2 of the proposed structures.", "known_errors": ["Against 9 binding energies of H, O and small molecules on Ru, Rh and Ir, derived from measurements, the mean absolute error was 0.33 eV (29% of the mean size) in rev-vdW-DF2, 0.49 (43%) in r²SCAN+rVV10, 0.33 (29%) in optB88-vdW and 0.29 (25%) in RPBE. In rev-vdW-DF2, all of them were too strong. RPBE's error is mostly that of NH₃ and two alkanes, which it binds too weakly or not at all. In rev-vdW-DF2, 7 differences between them of over 0.2 eV (0.61 on average) were 25% off, and 100% had the right sign. So rev-vdW-DF2 missed our pass mark (0.2 eV and 25%, with differences under 50% off and 85% right in sign). Trends between faces are barely tested. No measured case had a halogen, a precursor or a large ligand, or was on Mo or a compound.", "A random 75 early fragments were searched again, about three times as hard and from another seed. In rev-vdW-DF2 that found a state over 0.1 eV lower (3% of a mean formation energy) in 6 of them, by at most 0.8 eV. The larger ones among them had had about 50 to 65 starts on PET-MAD, where later ones have 112."], "first_starts_that_became_something_else_on_PET-MAD": {"CO* + H*": 4}, "formation_energy_eV": {"reaction": "CH4(g) + H2O(g) → HCO* + 2.5 H2(g)", "rev-vdW-DF2": -0.15, "r²SCAN+rVV10": -0.06, "optB88-vdW": -0.35, "RPBE": 0.52, "range": "0.87 eV, 322% of their mean size (0.29 eV without RPBE)", "signs": "differ, but only by RPBE's"}, "in_rev-vdW-DF2": {"bonded": "C to 2 Al; O to 2 Al", "bonds_to_the_slab_Å": {"C1–Al(s)": [2.04, 2.04], "O3–Al(s)": [1.9, 1.9]}, "own_bonds_Å": {"C1–H2": 1.1, "C1–O3": 1.54}, "bader_charge_e": -2.3, "bader_charges_e": {"C1": -0.94, "H2": 0.03, "O3": -1.4}, "work_function_eV": {"clean": 4.22, "with_it": 4.19}, "largest_move_of_a_slab_atom_Å": 0.3, "wavenumbers_cm-1": "279 353 399 477 516 685 731 1158 2993", "poses_and_their_eV_above_it_on_the_structures_mesh": [["C to 2 Al; O to 2 Al", 0.0], ["C to 1 Al; O to 1 Al", 0.8]], "structure_Å": "C1 0.00 0.00 1.36; H2 0.18 -0.11 2.44; O3 -1.27 0.85 1.23; Al(s) 1.42 0.69 0.07; Al(s) -0.10 -1.58 0.07; Al(s) -2.47 0.03 0.00; Al(s) -0.98 2.26 0.00"}, "run_times": ["a search for a fragment's poses with the learned potential PET-MAD (87 atoms): 238 s on 16 vCPUs (Intel Xeon).", "relaxations with a learned potential, and not DFT (87 atoms): 10 s on one shared H100.", "rev-vdW-DF2 relaxation of a slab, 3 runs (84 to 87 atoms): 53 to 67 s each on 16 vCPUs (AMD EPYC, Intel Xeon).", "rev-vdW-DF2 single point on a slab, with a search for lower electronic states, 3 runs (84 to 87 atoms): 25 to 558 s each on 16 vCPUs (AMD EPYC, Intel Xeon).", "r²SCAN+rVV10 single point on a slab, with a search for lower electronic states, 2 runs (84 to 87 atoms): 97 to 214 s each on 16 vCPUs (AMD EPYC, Intel Xeon).", "optB88-vdW single point on a slab, with a search for lower electronic states, 2 runs (84 to 87 atoms): 37 to 44 s each on 16 vCPUs (AMD EPYC).", "RPBE single point on a slab, with a search for lower electronic states, 2 runs (84 to 87 atoms): 58 to 83 s each on 16 vCPUs (Intel Xeon).", "rev-vdW-DF2 force constants of an adsorbate by finite differences in the DFT code (87 atoms): 234 s on 16 vCPUs (AMD EPYC)."]}